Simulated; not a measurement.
{"formula": "Eu3In2P4", "space_group": "Pnnm", "property": "a calculation that gave no result", "of": "the band gap in LAK, TASK, mTASK or HLE17, semilocal stand-ins for a hybrid", "method": {"name": "a meta-GGA made for gaps, starting from the crystal as relaxed in r²SCAN+rVV10", "program": "VASP 6.6.1", "settings": {"functional": "mTASK"}, "in_general": "Each meta-GGA is self-consistent on the ground state's structure and magnetic order, without spin–orbit coupling. Against measured gaps, our mean signed errors for s–p semiconductors and for insulators over 4.5 eV were: TASK +0.1 and −0.5 eV, mTASK +0.4 and +0.5, LAK −0.2 and −2.4, HLE17 −0.3 and −1.7, and r²SCAN −0.6 and −2.5. All were low for oxides with empty d shells, and TASK averaged −0.7 in oxides and fluorides. VASP gives the levels, and our own scripts find the band edges. Any check in GPAW calls Libxc through a wrapper of our own for LAK and HLE17, and makes some of its PAW files afresh."}, "notes": ["Its times may leave out other runs that it had begun."], "structure": {"cell": {"a": 6.549, "b": 15.943, "c": 4.272}, "sites": [["Eu", "2a", 0, 0, 0], ["Eu", "4g", 0.2903, 0.1974, 0], ["In", "4g", 0.1425, 0.4114, 0], ["P", "4g", 0.2301, 0.8298, 0], ["P", "4g", 0.2472, 0.5692, 0]], "relaxed_in": "r²SCAN+rVV10", "starting_structure": "a measured one from the Crystallography Open Database"}, "notes_on_the_results": {"notes": ["It was stopped before it finished."]}, "run_times": {"this_calculation": ["VASP, mTASK ground state and band-edge search, including its r²SCAN start, unfinished (18 atoms, 48 k-points, spin-polarised): 6.0 h on 16 vCPUs (AMD EPYC)."]}}